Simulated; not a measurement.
{"step": "CH3CH(CH3)O* → CH3C(CH3)O* + H*", "face": "Ru(0001)", "about": "Part of a network of reactions for the thermal atomic layer deposition of Ru on itself. The slab was cut from the crystal at rev-vdW-DF2's lattice (a = 2.711, c = 4.276 Å), and is 6.4 Å thick, with its lowest 50% of atoms held. In rev-vdW-DF2's tests of this slab with Cl, CO and an adatom, a finer k-mesh than the energies' moved an energy of adsorption by up to 0.01 eV (0.5%), a wider cell (where the site was the same) by 0.01 eV (0.6%), and more held layers by 0.07 eV (3.3%), where the percentages are of those energies' mean size.", "method": "Plane-wave PAW DFT in our DFT code. rev-vdW-DF2 made the structures and vibrations, from starts that learned potentials proposed, and r²SCAN+rVV10, optB88-vdW and RPBE are single points on those structures. optB88-vdW is close kin to rev-vdW-DF2, so their agreement shows little, and RPBE has no dispersion, so it binds large fragments too weakly. A star marks what is adsorbed. Each fragment is alone in its cell on a clean face, where a film that grows is crowded and rough. Energies are electronic, with no zero-point energy unless they say so. The slab is Ru64, with its lowest 32 atoms held, in a cell of 1.02 nm² by 25 Å, with a dipole correction. Its k-mesh is 2×2 shifted for structures and 3×3 shifted for energies, which are extrapolated from a Gaussian smearing of 0.2 eV. Each energy had a search for lower electronic states. rev-vdW-DF2's also tested for a magnet, and the other methods have spin only where it found one. Wavenumbers are with the slab held still, so by the reduced mass the stretch of a bond to one of its atoms is too low, by up to about half where that atom is much the lighter. Reactants and products are each at their lowest found, and apart, from runs that aren't among those timed here. Atoms count as bonded within 1.22 times the sum of their covalent radii plus 0.1 Å, and hollows of different stacking aren't told apart.", "search": "The learned potential PET-MAD began 18 scans and 40 guesses with the bonds half made, and refined the lowest, which it also tried at 24 other places. Another learned potential climbed from 32 copies of the lowest tops. DFT tried 3 of the lowest paths, and a lower one may exist. Moves between sites and conformers are taken to be faster than the step. One calculator jumped between all these structures, which is the likely cause of any warning on its trajectory's energy.", "known_errors": ["Against 15 barriers of small molecules on Ru, Rh, Ir and NiAl, derived from measurements (three are those of functionals that match molecular beams, one of them RPBE), the mean absolute error was 0.41 eV (46% of the mean size) in rev-vdW-DF2, 0.50 (55%) in r²SCAN+rVV10, 0.35 (39%) in optB88-vdW and 0.16 (18%) in RPBE. On average rev-vdW-DF2 put the 7 from the gas 0.56 eV (77%) too low, the 5 splittings on the surface 0.29 eV (31%) too low and the 3 recombinations 0.28 eV (22%) too high. In rev-vdW-DF2, 29 differences between them of over 0.2 eV (0.87 on average) were 58% off, and 86% had the right sign. So rev-vdW-DF2 missed our pass mark (0.2 eV and 25%, with differences under 50% off and 85% right in sign). RPBE met it. Trends between faces are barely tested. No measured case had a halogen, a precursor or a large ligand, or was on Mo or a silicide.", "A random 162 steps were searched again on PET-MAD alone, about three times as hard and from another seed. In rev-vdW-DF2 its top was over 0.1 eV lower (about 14% of a typical barrier) in 24, and that much higher in 11. Only 10 of the lower ones were converged saddles that lead to the products, and those were at most 0.5 eV lower.", "As a test of the program alone, VASP made r²SCAN+rVV10 single points on the same structures for 1099 steps of smaller fragments without spin. Its barriers differed from our DFT code's by a mean 0.004 eV (0.6% of their mean size), and by at most 0.03."], "outcome": "The top is a saddle that was converged on DFT's forces, with a negative curvature along its mode. DFT relaxations from its two sides gave the structures before and after it. Those could stop at 0.05 eV/Å, so either may be a shelf and no true minimum.", "top_above_the_reactants_eV": {"rev-vdW-DF2": 0.77, "r²SCAN+rVV10": 0.79, "optB88-vdW": 0.86, "RPBE": 0.96, "range": "0.19 eV, 22% of their mean size (0.09 eV without RPBE)"}, "reaction_energy_eV": {"rev-vdW-DF2": 0.11, "r²SCAN+rVV10": 0.09, "optB88-vdW": 0.22, "RPBE": 0.39, "range": "0.30 eV, 148% of their mean size (0.13 eV without RPBE)", "signs": "agree"}, "rates": {"about": "By transition-state theory, at kT/h over the highest in free energy of the top and the two sides, with no tunnelling, diffusion or count of equivalent paths. Where two fragments meet, a constant is per site, and is to be multiplied by both coverages. The adsorbate's atoms vibrate harmonically on a rigid slab, with imaginary modes and those under 50 cm⁻¹ raised to that, which understates the entropy of what is loosely bound.", "°C": [200, 300, 400], "forward": {"rev-vdW-DF2_zero_point_change_to_the_top_eV": -0.2, "rev-vdW-DF2_prefactor_over_the_top_at_300_°C_per_s": "3.9e+12", "log10_rate_constant_per_s": {"rev-vdW-DF2": [6.4, 7.6, 8.4], "r²SCAN+rVV10": [6.2, 7.4, 8.3], "optB88-vdW": [5.4, 6.8, 7.7], "RPBE": [4.4, 5.9, 7.0], "range": [2.0, 1.7, 1.4], "range_without_RPBE": [1.0, 0.8, 0.7]}}, "backward": {"rev-vdW-DF2_zero_point_change_to_the_top_eV": 0.01, "rev-vdW-DF2_prefactor_over_the_top_at_300_°C_per_s": "1.7e+13", "log10_rate_constant_per_s": {"rev-vdW-DF2": [6.1, 7.4, 8.3], "r²SCAN+rVV10": [5.6, 7.0, 8.0], "optB88-vdW": [6.2, 7.5, 8.4], "RPBE": [7.0, 8.2, 9.0], "range": [1.4, 1.2, 1.0], "range_without_RPBE": [0.6, 0.5, 0.4]}}}, "in_rev-vdW-DF2": {"apart": {"CH3CH(CH3)O*": "O to 3 Ru", "CH3C(CH3)O*": "C to 1 Ru; O to 2 Ru", "H*": "H to 3 Ru"}, "along_the_path": {"before": {"eV_against_the_top_on_the_structures_mesh": -0.51, "parting_C5–H6_Å": 1.14, "bonded": "O to 2 Ru"}, "top": {"eV_against_the_top_on_the_structures_mesh": 0.0, "parting_C5–H6_Å": 1.6, "bonded": "C to 1 Ru; H to 1 Ru; O to 2 Ru"}, "after": {"eV_against_the_top_on_the_structures_mesh": -0.57, "parting_C5–H6_Å": 2.58, "bonded": "C to 1 Ru; H to 3 Ru; O to 2 Ru"}}, "at_the_top": {"bonds_to_the_slab_Å": {"C5–Ru(s)": [2.36], "H6–Ru(s)": [1.66], "O11–Ru(s)": [2.17, 2.18]}, "own_bonds_Å": {"C1–C5": 1.52, "C5–C7": 1.52, "C5–O11": 1.4}, "bader_charge_e": -0.49, "bader_charges_e": {"C1": 0.02, "C5": 0.43, "C7": 0.02, "O11": -0.98}, "work_function_eV": {"clean": 5.3, "with_it": 4.59}, "d_band_centre_of_the_bonded_atoms_when_clean_eV": -1.46, "largest_move_of_a_slab_atom_Å": 0.06, "wavenumbers_cm-1": "792i 74 99 109 178 218 237 243 309 387 476 507 515 758 898 917 969 1045 1135 1169 1336 1350 1391 1405 1409 1422 1897 2873 2882 2954 2958 3016 3022", "structure_Å": "C1 0.00 0.00 3.07; H2 0.31 -0.86 2.46; H3 0.90 0.48 3.47; H4 -0.61 -0.38 3.91; C5 -0.84 0.98 2.27; H6 0.43 1.65 1.55; C7 -1.24 2.21 3.05; H8 -0.36 2.74 3.44; H9 -1.88 1.90 3.90; H10 -1.83 2.91 2.43; O11 -1.96 0.33 1.74; Ru(s) -0.18 1.36 0.04; Ru(s) -2.89 1.30 0.03; Ru(s) -1.58 -0.96 0.03"}}, "run_times": ["a search for a fragment's poses with the learned potential PET-MAD (75 atoms): 521 s on 16 vCPUs (AMD EPYC).", "a search for a step's saddles with the learned potential PET-MAD (75 atoms): 1,236 s on 16 vCPUs (AMD EPYC).", "rev-vdW-DF2 search for a saddle and its ends in our DFT code, with the learned potential PET-MAD choosing the steps (75 atoms): 928 s on 16 vCPUs (AMD EPYC).", "rev-vdW-DF2 relaxation of a slab in our DFT code (64 atoms): 29 s on 16 vCPUs (AMD EPYC).", "rev-vdW-DF2 single point on a slab in our DFT code, with a search for lower electronic states, 3 runs (64 to 75 atoms): 18 to 393 s each on 16 vCPUs (AMD EPYC).", "r²SCAN+rVV10 single point on a slab in our DFT code, with a search for lower electronic states, 2 runs (64 to 75 atoms): 115 to 189 s each on 16 vCPUs (AMD EPYC).", "optB88-vdW single point on a slab in our DFT code, with a search for lower electronic states, 2 runs (64 to 75 atoms): 35 to 89 s each on 16 vCPUs (AMD EPYC).", "RPBE single point on a slab in our DFT code, with a search for lower electronic states, 2 runs (64 to 75 atoms): 31 to 50 s each on 16 vCPUs (AMD EPYC).", "searches for saddles and their ends with a learned potential, and not DFT (75 atoms): 17 s on one shared H100.", "rev-vdW-DF2 force constants of an adsorbate by finite differences in our DFT code, 2 runs (75 atoms): 507 to 723 s each on 16 vCPUs (AMD EPYC)."]}